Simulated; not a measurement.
{"formula": "WMoSeS3", "space_group": "P-6m2", "property": "Bader charges", "method": {"name": "r²SCAN+rVV10, with Bader's analysis of the density", "program": "our DFT code", "known_error": "In our tests on over 100 crystals, our DFT code's and VASP's mean charges of an element differed by 0.01 e in the median, and by about 0.3 e at most, in perchlorates, where our DFT code's match a calculation with all the electrons."}, "notes": ["Sites are numbered by element in the order of the structure's list, and are given only where an element's atoms differ by 0.05 e or more.", "A Bader charge is not an oxidation state: in a salt it's usually smaller, and in an alloy it also counts how the atoms share the space.", "Our own script averages the atoms' charges, and gives any maximum of the density on a bond between two like atoms of a non-metal or metalloid to those atoms.", "The values leave out spin–orbit coupling."], "caution": "The crystal's structure or ground state is in some doubt; see the notes after the results.", "structure": {"cell": {"a": 3.201, "c": 25.282}, "sites": [["W", "2g", 0, 0, 0.2455], ["Mo", "1c", "1/3", "2/3", 0], ["Mo", "1d", "1/3", "2/3", 0.5], ["Se", "2g", 0, 0, 0.433], ["S", "2g", 0, 0, 0.0612], ["S", "2h", "1/3", "2/3", 0.1841], ["S", "2h", "1/3", "2/3", 0.3069]], "relaxed_in": "r²SCAN+rVV10", "starting_structure": "a calculated one from the Alexandria database"}, "values": {"mean_charges_e": {"W": 1.47, "Mo": 1.17, "Se": -0.5, "S": -0.71}, "charges_of_unlike_sites_e": {"Mo1": 1.32, "Mo2": 1.02, "S1": -0.66, "S2": -0.73, "S3": -0.74}, "mean_basin_volumes_Å3": {"W": 12.8, "Mo": 12.9, "Se": 22.9, "S": 21.2}}, "ground_state": {"method": "r²SCAN+rVV10", "program": "our DFT code", "energy_above_hull_meV_per_atom": 10, "magnetic_order": "none"}, "notes_on_the_results": {"notes": ["The remaining notes are on the crystal's structure and ground state.", "The crystal's relaxation began in space group P3m1 with 12 atoms in the primitive cell, and ended within 0.03 Å of the higher symmetry of space group P-6m2.", "At its size, the gap in r²SCAN+rVV10 is typically 20 to 40% too narrow, by our tests, and can be under half the real one."]}, "run_times": {"this_property": ["Our DFT code, r²SCAN+rVV10 single point with Bader charges (12 atoms, 225 k-points): 51 s on 4 vCPUs (AMD EPYC)."]}}